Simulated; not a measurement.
{"formula": "La2SF4", "space_group": "P4_2/mnm", "property": "refractive index and optical absorption", "method": {"name": "r²SCAN by independent particles, moved to HSE06's gap, without excitons, local fields, phonons or spin–orbit coupling", "program": "dft", "known_error": "In our tests on 54 crystals with direct gaps over 1.2 eV, it missed the refractive index measured below the gap by 3% on average, while Abbe numbers were about a quarter too high, and absorption near the edge was often only half the measured."}, "notes": ["r²SCAN misplaces the f levels of La, so the transitions from or to them are unreliable.", "The remaining notes are on the crystal's structure and ground state.", "The gap of a halide in r²SCAN is typically 25 to 35% too narrow, by our tests."], "caution": "The crystal's structure or ground state is in some doubt; see the notes after the results.", "structure": {"cell": {"a": 7.479, "c": 3.999}, "sites": [["La", "4f", 0.2804, 0.2804, 0], ["S", "2a", 0, 0, 0], ["F", "8i", 0.1671, 0.5894, 0]], "relaxed_in": "r²SCAN", "starting_structure": "a calculated one from the Alexandria database"}, "values": {"refractive_index_at_long_wavelengths": 1.92, "electronic_permittivity": 3.7, "refractive_index_at_589_nm": 1.96, "refractive_index_at_589_nm_by_polarisation": {"across c": 1.97, "along c": 1.95}, "birefringence_at_long_wavelengths": 0.018, "birefringence_at_589_nm": 0.021, "abbe_number": 34, "onset_of_direct_absorption_at_1_per_μm_eV": 5.18, "onset_above_band_gap_eV": 0.02, "onset_of_direct_absorption_at_10_per_μm_eV": 5.35, "direct_absorption_at_589_nm_per_μm": 0, "efficiency_of_an_ideal_solar_cell_0.5_μm_thick_by_direct_absorption_percent": 0.0}, "ground_state": {"method": "r²SCAN", "program": "dft", "energy_above_hull_meV_per_atom": 6, "magnetic_order": "none"}, "notes_on_the_results": {"notes": ["Every transition is moved up by 1.00 eV, which makes the least direct gap 5.17 eV, as in HSE06. That is also its band gap.", "The transition across r²SCAN's least direct gap, at Γ, is weak: its Kane energy 2|p|²/m is 0.74 eV, as a mean over polarisations (0.00 across c and 2.2 along c). The first transition at that point whose mean Kane energy is 1 eV or more lies 0.52 eV higher.", "Some polarisation reaches 1 per μm at 5.17 eV, and at 5.35 eV all of them do, a spread of 0.18 eV. By axis, it is first reached at 5.35 eV across c and 5.17 eV along c.", "Up to 12 eV, the mean ε₂, smoothed by 0.1 eV, has peaks of 3.0 at 5.9 eV, 6.4 at 7.4 eV and 6.0 at 8.1 eV.", "The onsets share the error of HSE06's gap. In our tests on crystals other than halides to which it gave 4 to 6 eV, HSE06 missed 14 measured band gaps by 0.4 eV on average, nearly always too narrow, and 28 edges of absorption by as much, either way.", "The remaining notes are on the crystal's structure and ground state.", "Another structure of this formula, one from OQMD in space group R-3m, lies 6 meV per atom below the crystal."]}, "run_times": {"this_property": ["HSE06 single point with band energies (14 atoms, 45 k-points, bands at 6 k-points): 16 s on 16 vCPUs (AMD EPYC).", "r²SCAN single point with independent-particle optics (14 atoms, 72 k-points, 36-point k-mesh for the optics, 151 bands, k·p interpolation between the k-points): 63 s on 4 vCPUs (AMD EPYC).", "r²SCAN single point with independent-particle optics (14 atoms, 72 k-points, 1 k-point for the optics, 74 empty bands): 15 s on 4 vCPUs (AMD EPYC).", "Together these used 9.5 vCPU-minutes."]}}